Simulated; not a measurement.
{"formula": "Fr5TlF6", "space_group": "C2/m", "property": "spin–orbit splittings at the band edges", "method": {"name": "r²SCAN with spin–orbit coupling", "program": "dft", "known_error": "In our tests on 11 semiconductors with no atom heavier than tellurium, r²SCAN's split-off energies were typically 5% under the measured ones (in Carrier and Wei, arXiv:cond-mat/0403409), while its gaps are usually too narrow, and its spin splittings have had only one test against measurement (Sakano et al., arXiv:1205.3005)."}, "notes": ["The bands, and so the gap, were made self-consistent with spin–orbit coupling, with no atom moved.", "The crystal has an inversion, which with time reversal keeps every level twofold, so no band's spins are split.", "Coordinates of k are in the reciprocal axes of the conventional cell.", "The remaining notes are on the crystal's structure and ground state.", "Nearly all the compounds of Fr from which the hull is built are copies of like elements' compounds, so a missing competing phase is likelier than usual.", "Without spin–orbit coupling, the gap in r²SCAN of a halide of Tl or Pb is typically about 10% too narrow.", "With spin–orbit coupling a gap in r²SCAN is usually too narrow, so it needn't be nearer the real one than the gap without."], "values": {"r²SCAN_gap_without_the_coupling_eV": 5.16, "r²SCAN_gap_with_the_coupling_eV": 4.85, "valence_top_at": "near k = (0.39, 0.99, −0.14)", "conduction_bottom_at": "zone-boundary point k = (0, 0, 0.5)", "valence_spin_splitting_meV": 0, "valence_spin_splitting_coefficient_α_eV_Å": 0, "conduction_spin_splitting_meV": 0, "conduction_spin_splitting_coefficient_α_eV_Å": 0}, "structure": {"cell": {"a": 7.439, "b": 12.873, "c": 7.421, "beta": 109.53}, "sites": [["Fr", "2a", 0, 0, 0], ["Fr", "4g", 0, 0.3337, 0], ["Fr", "4h", 0, 0.1667, 0.5], ["Tl", "2d", 0, 0.5, 0.5], ["F", "4i", 0.2677, 0, 0.742], ["F", "8j", 0.2361, 0.3436, 0.7394]], "relaxed_in": "r²SCAN", "starting_structure": "a guess, made by putting other elements into another crystal's structure, with its cell estimated from like compounds, by learned potentials and a fit to DFT's volumes"}, "ground_state": {"method": "r²SCAN", "program": "dft", "energy_above_hull_meV_per_atom": 22, "magnetic_order": "none"}, "notes_on_the_results": {"notes": ["Without the coupling, neither edge is a threefold level that lies clear of the other bands, so no split-off energy is given."]}, "run_times": {"this_property": ["r²SCAN+SOC single point with band energies (12 atoms, 3×3×3 k-mesh, with a search for the band edges over many further k-points): 17 min on 16 vCPUs (Intel Xeon)."]}}